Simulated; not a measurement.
{"formula": "Ac2ZnCrO6", "space_group": "P4/mmm", "property": "magnetic ground state among collinear orders", "method": {"name": "r²SCAN+U (U = 1 eV on Cr)", "program": "dft", "known_error": "On oxides and halides with a U in our tests, it told rightly whether a magnet has a net moment or is an antiferromagnet in 158 of 184, missed measured ordered moments by 0.3 μB on average, and gave an order to 10 of 11 that really have none."}, "notes": ["The moments are spins alone, and a site's is that within a sphere whose radius is about 0.4 of its atom's shortest bond.", "The values with spin–orbit coupling rest on a further run, with no atom moved and the spins started along c. All the others leave it out."], "caution": "Some of these results are doubtful; see the notes after them.", "values": {"magnetic_order": "antiferromagnetic", "kind_of_order_is_decided_in_this_method": true, "net_moment_μB_per_formula_unit": 0.0, "site_moments_μB": {"Cr": [1.64, -1.64]}, "with_spin_orbit": {"sizes_of_spin_moments_μB": {"Cr": 1.64}}, "without_it_on_the_same_k_points": {"sizes_of_spin_moments_μB": {"Cr": 1.64}}, "list_of_orders": [{"order": "the ground state's order (spins opposed in all of the Cr–Cr pairs at 3.97 Å and none at 5.59 Å)", "energy_meV_per_magnetic_atom": -18.9}, {"order": "spins opposed in all of the Cr–Cr pairs at 3.97 Å and half at 5.59 Å", "energy_meV_per_magnetic_atom": -18.8}, {"order": "spins opposed in all of the Cr–Cr pairs at 3.97 Å and all at 5.59 Å", "energy_meV_per_magnetic_atom": -18.4}, {"order": "spins opposed in none of the Cr–Cr pairs at 3.97 Å and half at 5.59 Å", "energy_meV_per_magnetic_atom": -0.3}, {"order": "parallel spins", "energy_meV_per_magnetic_atom": 0}]}, "structure": {"cell": {"a": 5.593, "c": 3.964}, "sites": [["Zn", "1a", 0, 0, 0], ["Cr", "1c", 0.5, 0.5, 0], ["Ac", "2e", 0, 0.5, 0.5], ["O", "1b", 0, 0, 0.5], ["O", "1d", 0.5, 0.5, 0.5], ["O", "4j", 0.2634, 0.2634, 0]], "relaxed_in": "r²SCAN+U (U = 1 eV on Cr)", "starting_structure": "a calculated one from the Alexandria database"}, "ground_state": {"method": "r²SCAN+U", "program": "dft", "energy_above_hull_meV_per_atom": 21}, "notes_on_the_results": {"notes": ["By their coarse meshes of k-points, the list's energies can be several meV off.", "Spins are opposed in all of the Cr–Cr pairs at 3.96 Å and in none at 5.59 Å. The spins form alternating (001) layers, 4.0 Å apart. The pairs that O bridges at over 140° are Cr–O–Cr at 3.96 Å (180°), all opposed.", "This is the lowest state found from 11 collinear starts. The list's distances and energies, per Cr, are from rougher runs with fewer k-points, on the structure relaxed from parallel spins. With the two compared states relaxed and with the full k-points, this state lies 19.3 meV per Cr below parallel spins. The list leaves out further states, from −0.1 up.", "The electrons with a U may settle in several states, and this is the lowest that a search found in this cell.", "In our tests on oxides of tetravalent or pentavalent Cr, so narrow a gap in r²SCAN with a U was typically a quarter of HSE06's. So it may be several times too narrow, though the only one that we could set against measurement was too wide."]}}